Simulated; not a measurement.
{"material": "amorphous SiO₂/largely crystalline HfO₂ with an oxide layer of 75% Ta and 25% Cs", "family": "dipole layers between amorphous silica and largely crystalline hafnia", "design": {"dopant": "Ta", "codopant": "Cs", "share": 25}, "added_cations_1e14_per_cm2": {"Cs": 1.81, "Ta": 5.44}, "method": "Learned potentials made this structure. NEP89 quenched the two films, and PET-MAD relaxed them, and then, with every mass set to 25 u, melted the middle of the stack at 5000 K, held it at 3200 K for 4.5 ps, cooled it to 1400 K in 9 ps and then to 100 K, and relaxed it. r²SCAN at 500 eV (PAW, Γ point, dipole correction) then relaxed it for up to 12 steps, towards 0.12 eV/Å. Atoms tagged 0 stayed where the potentials put them, and those tagged 2 moved as one body. The undoped stacks' and crystalline oxides' values were calculated beforehand in the DFT code, with the same PAW files. A threshold shift is the vacuum step of a blank, which is the same stack with a layer of HfO₂, less this stack's.", "check_against_measurements": "This method missed its check: for six elements, differences between mean shifts were 0.32 V off, where 0.25 was allowed and predicting no change gives 0.44. That supports a large change's direction, and not its size. The other quantities are unchecked. No measured shift was compared for Cs.", "limits": "There is no silicon channel, gate metal or fixed charge, and the layer was put at the interface by hand. The potentials have no explicit long-range electrostatics. PET-MAD's energies favour large dipoles more than r²SCAN's do, so it probably exaggerates differences between layers. The slab's free faces can set its gap. The melt's height is fixed by an assumed volume for each oxide, which the added thickness mostly repeats.", "note": "This is one small glass. Its step scatters from glass to glass by 0.6 to 1.2 V, depending on the layer, so only the mean of many is a prediction. A state's shares are as the DFT code divides it among the atoms, and another division would give other shares.", "zero_of_the_shifts": "The blank only adds HfO₂ to HfO₂, which should shift nothing, yet its vacuum step lies 0.26 ± 0.05 V from that of the stack with no layer, for an unknown cause. So the zero of these shifts is unsure by about that much, and those from the blank were mostly more negative than the measured ones.", "threshold_shift_of_all_cells_V": {"mean": -0.837, "standard_error": 0.093, "cells": 128, "mean_from_the_stack_with_no_layer": -0.572}, "r2SCAN": {"vacuum_step_hafnia_less_silica_eV": -2.101, "slab_gap_eV": 1.384, "highest_filled_state_shares": {"O": 0.94, "Si": 0.04, "Hf": 0.0, "Cs": 0.02, "Ta": 0.0}, "lowest_empty_state_shares": {"O": 0.36, "Si": 0.0, "Hf": 0.11, "Cs": 0.0, "Ta": 0.53}, "threshold_shift_V": 0.999, "largest_force_left_eV_per_angstrom": 0.162, "dopants": {"Cs": {"effective_coordination_number": 9.04, "oxygen_bond_angstrom": 3.194, "share_of_its_oxygens_on_Si": 0.84, "share_of_its_oxygens_on_Hf": 0.26}, "Ta": {"effective_coordination_number": 4.77, "oxygen_bond_angstrom": 1.934, "share_of_its_oxygens_on_Si": 0.21, "share_of_its_oxygens_on_Hf": 0.71}}, "Si_O_Si_bridges": 42, "oxygens_on_one_Si": 12, "O_O_bonds": 0}, "structure_from_the_learned_potentials": {"cell_angstrom": [10.5, 10.5, 30.0], "elements": "O Si O Si O O Si Si O Si O Si O O O O Si O O O O Si Si O O O Si O O O O O Si O O O O Si O O O O Si O O Si Si Si O O O Si O O Si O O O O O O Si Si O O O O O Si Si Si Si O O O O O Hf O Hf O Hf O O O O Hf O O O Hf O O O Hf Hf O O O O O Hf O O O Hf O O O O O Hf Hf Hf Hf Hf Hf O O Hf O O O O Hf Hf O Hf O O Hf O Hf O O O O Hf Hf Hf O O O O O Cs O O O Ta O O O O O Ta O Ta O O Ta Cs Ta Ta O O O O", "tags": "110001111000001110101000011001101010100010010100000011001001111111111100121211121111221212211211111221221222122112122122212212122222111122121211111111111111111111111111", "positions_angstrom": [[2.045, 1.631, 17.068], [7.594, 2.401, 13.567], [5.775, 4.204, 5.617], [0.482, 7.724, 6.261], [7.397, 4.171, 7.627], [2.845, 3.897, 10.074], [5.653, 9.982, 10.865], [2.675, 7.66, 12.377], [6.047, 2.418, 12.985], [7.151, 4.893, 6.18], [1.87, 5.605, 8.496], [2.647, 4.184, 8.506], [4.549, 8.046, 6.519], [10.038, 4.964, 7.492], [7.26, 2.561, 9.759], [5.774, 6.049, 11.21], [5.943, 7.1, 9.973], [0.224, 9.252, 5.716], [7.498, 7.652, 9.829], [6.677, 8.81, 7.631], [5.738, 10.269, 12.498], [1.114, 0.074, 6.169], [10.056, 5.0, 5.861], [2.691, 8.866, 8.422], [0.391, 0.531, 7.537], [10.284, 4.933, 15.267], [5.083, 1.335, 12.269], [0.072, 7.45, 7.836], [1.223, 1.496, 5.388], [10.246, 5.939, 10.056], [3.553, 1.427, 12.705], [8.544, 4.627, 5.356], [2.538, 4.914, 11.327], [0.797, 4.043, 5.38], [4.957, 2.532, 17.605], [3.434, 2.932, 5.672], [7.061, 10.162, 10.067], [5.918, 7.465, 7.15], [4.088, 4.281, 7.771], [10.306, 6.548, 5.379], [5.136, 8.502, 10.407], [8.363, 1.619, 7.722], [0.286, 5.98, 8.517], [9.297, 3.707, 10.873], [2.669, 10.062, 6.222], [9.062, 5.232, 14.243], [9.507, 0.617, 8.344], [7.537, 9.067, 8.977], [5.611, 6.534, 8.442], [2.092, 7.518, 6.209], [8.942, 9.605, 8.449], [4.738, 3.371, 6.575], [8.35, 1.741, 12.222], [9.623, 1.246, 9.884], [7.131, 2.637, 8.112], [1.788, 3.089, 7.634], [9.467, 5.686, 12.679], [5.706, 2.26, 7.345], [6.842, 6.506, 6.213], [5.513, 5.46, 14.045], [4.987, 0.981, 10.628], [8.597, 2.28, 10.68], [4.89, 5.802, 12.591], [2.477, 6.556, 11.148], [5.132, 5.022, 16.879], [1.092, 4.454, 11.858], [4.134, 7.181, 12.963], [3.802, 4.63, 12.296], [0.951, 0.47, 17.242], [10.128, 4.981, 11.382], [1.808, 2.898, 5.997], [3.081, 8.616, 6.856], [8.149, 9.538, 16.409], [1.959, 8.962, 24.639], [1.611, 2.527, 20.142], [5.459, 8.96, 24.635], [7.271, 0.416, 18.626], [0.184, 6.642, 20.431], [8.936, 0.131, 21.027], [3.71, 2.563, 24.202], [1.946, 0.06, 20.99], [3.489, 1.412, 20.522], [7.044, 8.149, 18.553], [1.921, 5.311, 20.979], [3.712, 4.032, 22.811], [7.212, 4.031, 22.82], [5.326, 4.32, 18.822], [1.968, 6.519, 24.584], [2.002, 7.864, 20.782], [0.209, 4.035, 22.823], [7.209, 2.558, 24.206], [0.952, 7.325, 18.591], [8.349, 2.704, 17.529], [8.959, 6.518, 24.591], [3.94, 6.936, 20.582], [0.114, 1.17, 20.532], [8.961, 5.882, 17.581], [9.089, 7.785, 20.429], [10.402, 7.572, 16.086], [1.963, 3.711, 24.631], [7.213, 1.306, 22.62], [7.407, 1.402, 20.408], [3.718, 6.56, 22.625], [0.202, 1.309, 22.625], [1.483, 7.476, 13.456], [5.462, 5.15, 23.108], [0.207, 9.281, 22.826], [7.212, 6.559, 22.629], [3.338, 0.374, 18.879], [3.708, 9.28, 22.819], [8.957, 3.71, 24.639], [8.095, 7.52, 16.555], [0.387, 5.781, 17.037], [3.711, 7.812, 24.212], [2.025, 9.05, 19.158], [0.209, 7.814, 24.219], [8.959, 5.151, 23.115], [1.759, 9.549, 17.014], [5.461, 1.267, 24.572], [7.21, 7.811, 24.216], [3.708, 1.306, 22.62], [6.979, 5.51, 18.945], [7.212, 9.278, 22.821], [5.461, 6.516, 24.585], [1.677, 8.199, 15.343], [0.208, 2.563, 24.209], [5.678, 8.134, 20.69], [5.46, 10.394, 23.102], [0.212, 6.561, 22.634], [8.957, 8.962, 24.643], [1.958, 10.398, 23.108], [5.457, 3.708, 24.632], [7.327, 6.843, 20.47], [1.911, 4.429, 17.523], [6.762, 3.154, 19.761], [8.832, 5.293, 20.912], [1.958, 1.271, 24.576], [8.958, 10.398, 23.109], [8.582, 4.196, 19.014], [1.962, 5.151, 23.109], [3.953, 1.003, 15.204], [8.956, 1.268, 24.582], [3.871, 3.25, 19.859], [5.43, 5.503, 20.978], [3.658, 5.598, 19.081], [2.179, 0.657, 9.947], [8.174, 3.854, 13.942], [0.15, 4.86, 19.152], [2.895, 6.672, 15.942], [3.026, 10.384, 13.844], [6.064, 7.489, 16.125], [5.475, 0.382, 20.641], [3.594, 8.929, 14.793], [0.497, 0.131, 18.808], [7.694, 1.466, 14.927], [3.959, 1.119, 17.057], [8.2, 6.482, 14.824], [8.209, 0.956, 16.724], [2.824, 9.268, 12.14], [9.206, 2.512, 20.113], [5.76, 9.402, 18.991], [9.152, 8.978, 12.837], [4.775, 6.286, 15.652], [2.146, 4.259, 19.348], [10.072, 0.854, 16.505], [5.17, 10.112, 17.334], [3.946, 8.404, 19.004], [1.302, 10.168, 14.414]]}, "structure_after_r2SCAN": {"cell_angstrom": [10.5, 10.5, 30.0], "elements": "O Si O Si O O Si Si O Si O Si O O O O Si O O O O Si Si O O O Si O O O O O Si O O O O Si O O O O Si O O Si Si Si O O O Si O O Si O O O O O O Si Si O O O O O Si Si Si Si O O O O O Hf O Hf O Hf O O O O Hf O O O Hf O O O Hf Hf O O O O O Hf O O O Hf O O O O O Hf Hf Hf Hf Hf Hf O O Hf O O O O Hf Hf O Hf O O Hf O Hf O O O O Hf Hf Hf O O O O O Cs O O O Ta O O O O O Ta O Ta O O Ta Cs Ta Ta O O O O", "tags": "110001111000001110101000011001101010100010010100000011001001111111111100121211121111221212211211111221221222122112122122212212122222111122121211111111111111111111111111", "positions_angstrom": [[1.972, 1.582, 16.513], [7.402, 2.392, 13.372], [5.775, 4.204, 5.617], [0.482, 7.724, 6.261], [7.397, 4.171, 7.627], [2.784, 3.764, 10.041], [5.584, 9.976, 10.767], [2.624, 7.531, 12.158], [5.894, 2.483, 12.714], [7.151, 4.893, 6.18], [1.87, 5.605, 8.496], [2.647, 4.184, 8.506], [4.549, 8.046, 6.519], [10.038, 4.964, 7.492], [7.24, 2.567, 9.748], [5.75, 6.034, 11.185], [5.948, 7.085, 9.952], [0.224, 9.252, 5.716], [7.504, 7.645, 9.828], [6.677, 8.81, 7.631], [5.529, 10.307, 12.404], [1.114, 0.074, 6.169], [10.056, 5.0, 5.861], [2.691, 8.866, 8.422], [0.391, 0.531, 7.537], [10.13, 4.864, 15.021], [4.921, 1.385, 12.051], [0.072, 7.45, 7.836], [1.223, 1.496, 5.388], [10.24, 5.938, 10.04], [3.389, 1.378, 12.474], [8.544, 4.627, 5.356], [2.535, 4.788, 11.279], [0.797, 4.043, 5.38], [4.886, 2.588, 17.115], [3.434, 2.932, 5.672], [7.052, 10.145, 10.087], [5.918, 7.465, 7.15], [4.088, 4.281, 7.771], [10.306, 6.548, 5.379], [5.135, 8.472, 10.369], [8.363, 1.619, 7.722], [0.286, 5.98, 8.517], [9.367, 3.64, 10.794], [2.669, 10.062, 6.222], [8.88, 5.18, 14.048], [9.507, 0.617, 8.344], [7.537, 9.067, 8.977], [5.611, 6.534, 8.442], [2.092, 7.518, 6.209], [8.942, 9.605, 8.449], [4.738, 3.371, 6.575], [8.253, 1.703, 12.133], [9.609, 1.203, 9.885], [7.131, 2.637, 8.112], [1.788, 3.089, 7.634], [9.337, 5.653, 12.529], [5.706, 2.26, 7.345], [6.842, 6.506, 6.213], [5.499, 5.439, 13.973], [4.93, 0.96, 10.435], [8.588, 2.257, 10.63], [4.871, 5.656, 12.521], [2.583, 6.407, 10.97], [4.753, 5.255, 16.532], [1.079, 4.469, 11.87], [3.941, 6.934, 12.99], [3.819, 4.464, 12.207], [0.825, 0.484, 16.769], [10.122, 4.948, 11.322], [1.808, 2.898, 5.997], [3.081, 8.616, 6.856], [8.06, 9.499, 16.082], [1.778, 8.892, 24.193], [1.477, 2.49, 19.804], [5.279, 8.89, 24.189], [7.17, 0.415, 18.235], [0.004, 6.617, 20.002], [8.769, 0.107, 20.581], [3.529, 2.493, 23.756], [1.762, 0.001, 20.537], [3.296, 1.395, 20.092], [6.904, 8.15, 18.231], [1.742, 5.283, 20.577], [3.532, 3.962, 22.365], [7.031, 3.961, 22.374], [5.143, 4.354, 18.35], [1.787, 6.449, 24.138], [1.825, 7.84, 20.366], [0.028, 3.965, 22.377], [7.028, 2.488, 23.76], [0.751, 7.362, 18.196], [8.31, 2.662, 17.153], [8.778, 6.448, 24.145], [3.738, 6.914, 20.167], [-0.074, 1.156, 20.098], [8.9, 5.91, 17.278], [8.904, 7.746, 20.071], [10.186, 7.569, 15.684], [1.782, 3.641, 24.185], [7.033, 1.236, 22.174], [7.256, 1.431, 19.981], [3.537, 6.491, 22.179], [0.021, 1.239, 22.179], [1.308, 7.482, 13.076], [5.281, 5.08, 22.662], [0.026, 9.211, 22.38], [7.032, 6.489, 22.183], [3.17, 0.394, 18.436], [3.527, 9.21, 22.373], [8.777, 3.64, 24.193], [7.95, 7.483, 16.283], [0.373, 5.774, 16.66], [3.53, 7.742, 23.766], [1.845, 9.06, 18.749], [0.028, 7.744, 23.773], [8.779, 5.081, 22.669], [1.572, 9.525, 16.624], [5.28, 1.197, 24.125], [7.029, 7.741, 23.77], [3.528, 1.236, 22.174], [6.806, 5.516, 18.443], [7.031, 9.208, 22.375], [5.28, 6.446, 24.139], [1.426, 8.196, 14.986], [0.027, 2.493, 23.763], [5.48, 8.092, 20.312], [5.28, 10.324, 22.656], [0.031, 6.491, 22.188], [8.777, 8.892, 24.197], [1.777, 10.328, 22.662], [5.276, 3.639, 24.186], [7.145, 6.802, 20.036], [1.775, 4.285, 17.14], [6.616, 3.161, 19.285], [8.644, 5.253, 20.461], [1.777, 1.201, 24.13], [8.777, 10.328, 22.663], [8.438, 4.197, 18.563], [1.782, 5.081, 22.663], [4.109, 0.868, 14.845], [8.775, 1.198, 24.136], [3.74, 3.196, 19.4], [5.259, 5.46, 20.518], [3.437, 5.583, 18.701], [2.107, 0.555, 9.856], [7.985, 3.825, 13.767], [0.04, 4.831, 18.754], [2.437, 6.63, 15.706], [3.161, 10.203, 13.57], [5.905, 7.552, 15.806], [5.328, 0.327, 20.201], [3.556, 8.707, 14.657], [0.362, 0.22, 18.343], [7.404, 1.414, 14.682], [3.885, 1.146, 16.654], [8.006, 6.425, 14.59], [8.092, 0.897, 16.394], [2.983, 9.089, 11.916], [9.052, 2.521, 19.732], [5.584, 9.381, 18.651], [8.929, 8.878, 12.665], [4.489, 6.537, 15.272], [1.999, 4.204, 18.962], [9.955, 0.828, 16.003], [5.052, 10.122, 17.009], [3.766, 8.403, 18.605], [1.41, 10.141, 14.027]]}, "run_times": ["melt and quench of 2 cells with the learned potential PET-MAD, 64 runs (168 atoms): 2,110 to 6,771 s each on 4 vCPUs (AMD EPYC, Intel Xeon).", "r²SCAN relaxation, 128 runs (168 atoms): 144 to 1,174 s each on 16 vCPUs (AMD EPYC, Intel Xeon).", "HSE06 single point, 4 runs (168 atoms): 467 to 1,101 s each on 16 vCPUs (AMD EPYC)."]}